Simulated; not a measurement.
{"formula": "La6Au5Sn", "space_group": "Cmmm", "property": "Mössbauer parameters", "of": {"nucleus": "197Au"}, "method": {"name": "r²SCAN", "program": "dft", "known_error": "Those of linear gold(I) were 11 to 38% too small, and those of square-planar gold(III) up to 1.9 mm/s off, most of all where the measured one is near zero."}, "notes": ["Spin–orbit coupling is left out, which can move the gradients at and beside Au and Sn. In our tests it moved some heavy elements' by next to nothing, and Bi's in Bi₂Se₃ by over half.", "Where the asymmetry is near 1, the signs and Vzz's axis say little.", "The line was fitted to shifts from −1.47 to +2.45 mm/s, so one outside that range may be further off."], "caution": "Some of these results are doubtful; see the notes after them.", "values": {"sites": {"Au1": {"isomer_shift_mm_per_s": null, "quadrupole_splitting_mm_per_s": -1.3, "Vzz_1e21_V_per_m2": -12.1, "asymmetry": 0.26, "Vzz_axis": "along b"}, "Au2": {"isomer_shift_mm_per_s": null, "quadrupole_splitting_mm_per_s": -0.45, "Vzz_1e21_V_per_m2": -4.25, "asymmetry": 0.17, "Vzz_axis": "along a"}, "Au3": {"isomer_shift_mm_per_s": null, "quadrupole_splitting_mm_per_s": -0.34, "Vzz_1e21_V_per_m2": -2.82, "asymmetry": 0.89, "Vzz_axis": "along c"}}}, "structure": {"cell": {"a": 5.336, "b": 16.141, "c": 7.662}, "sites": [["La", "4k", 0, 0, 0.239], ["La", "8n", 0, 0.3287, 0.2495], ["Au", "2b", 0.5, 0, 0], ["Au", "4i", 0, 0.167, 0], ["Au", "4j", 0, 0.1591, 0.5], ["Sn", "2c", 0.5, 0, 0.5]], "relaxed_in": "r²SCAN", "starting_structure": "a calculated one from the Alexandria database"}, "ground_state": {"method": "r²SCAN", "program": "dft", "energy_above_hull_meV_per_atom": 76, "magnetic_order": "none"}, "notes_on_the_results": {"notes": ["The parameters are for atoms at rest. Velocities are for the γ ray of 77.3 keV. The splitting has the sign of eQVzz, for the ground level's tabulated quadrupole moment Q of +547 mb (Stone, IAEA, INDC(NDS)-0833, 2021). A site's number counts its element's sites in the structure's order.", "At Au1 the isomer shift comes out as +6.58 mm/s.", "At Au2 the isomer shift comes out as +6.77 mm/s.", "At Au2, a coarser mesh of k-points changes the quadrupole splitting by 0.03 mm/s.", "At Au3 the isomer shift comes out as +6.40 mm/s.", "At Au3, a coarser mesh of k-points changes the quadrupole splitting by 0.02 mm/s.", "By Löwdin's projections in the DFT code, Au1's d orbitals hold 9.62 electrons, and dxy + dx²−y² − (dxz + dyz)/2 − dz² is 0.00, with z along the axis of Vzz; Au2's d orbitals hold 9.59 electrons, and dxy + dx²−y² − (dxz + dyz)/2 − dz² is 0.00, with z along the axis of Vzz; Au3's d orbitals hold 9.61 electrons, and dxy + dx²−y² − (dxz + dyz)/2 − dz² is +0.01, with z along the axis of Vzz. These counts move charge from anions to cations, so they compare only between sites with like neighbours, and to about 0.03 electron. A positive imbalance makes Vzz more positive, but uneven p orbitals, which aren't counted, often outweigh it.", "The isomer shift is against a source in Pt, from the density at the nucleus by a straight line that is fitted to the measured shifts of 12 sites. It misses those by nearly a fifth of their range, so the shift isn't given as a value."]}, "run_times": {"this_property": ["r²SCAN single point with electric field gradients (12 atoms, 560 k-points): 3.8 min on 4 vCPUs (Intel Xeon).", "r²SCAN single point with electric field gradients on a coarser k-mesh as a check (12 atoms, 270 k-points): 62 s on 4 vCPUs (Intel Xeon).", "r²SCAN single point (12 atoms, 270 k-points): 20 s on 16 vCPUs (AMD EPYC).", "Together these used 25 vCPU-minutes."]}}